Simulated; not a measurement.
{"formula": "PdS2O7", "space_group": "P2_1/c", "property": "altermagnetism and spin splitting", "method": {"name": "r²SCAN", "program": "dft", "known_error": "Its classing of a given order agreed with a second analysis for all 137 antiferromagnets in our tests, so it is as sure as the calculated order and structure."}, "notes": ["The remaining notes are on the crystal's structure and ground state.", "r²SCAN can choose the wrong magnetic order, or give one to a crystal that really has none."], "caution": "The crystal's structure or ground state is in some doubt; see the notes after the results.", "structure": {"cell": {"a": 5.075, "b": 12.904, "c": 9.429, "beta": 121.2}, "sites": [["Pd", "4e", 0.1268, 0.1505, 0.3309], ["S", "4e", 0.2795, 0.6885, 0.5836], ["S", "4e", 0.3704, 0.0226, 0.6953], ["O", "4e", 0.0061, 0.1818, 0.0747], ["O", "4e", 0.1948, 0.5167, 0.2664], ["O", "4e", 0.22, 0.1091, 0.5829], ["O", "4e", 0.2516, 0.7484, 0.7057], ["O", "4e", 0.3167, 0.5676, 0.6465], ["O", "4e", 0.4461, 0.2112, 0.922], ["O", "4e", 0.4808, 0.5566, 0.1303]], "relaxed_in": "r²SCAN", "starting_structure": "a calculated one from the Materials Project"}, "values": {"is_altermagnet": false, "largest_spin_moment_within_a_sphere_μB": 1.4, "best_other_order_less_best_altermagnet_meV_per_magnetic_atom": -7.3}, "ground_state": {"method": "r²SCAN", "program": "dft", "energy_above_hull_meV_per_atom": 0, "magnetic_order": "antiferromagnetic"}, "notes_on_the_results": {"notes": ["In the calculated order, spins are parallel out to 5.07 Å, and opposed in all of the Pd–Pd pairs at 5.21 Å and in all at 5.37 Å. The real crystal's pattern can be another.", "It isn't an altermagnet, since an inversion takes one spin's atoms to the other's, which makes the two spins' bands the same at every k-point. Of the orders that were searched, the best altermagnet lies 7.3 meV per Pd higher. That compares the best order of each sort on the structure and k-points of the search's rougher runs, and so leaves out what each gains by relaxing.", "The remaining notes are on the crystal's structure and ground state.", "Without a U, the gap in r²SCAN of a compound with moments on an open d shell can be several times too narrow."]}}